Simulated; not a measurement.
{"formula": "MgIr5Zn6", "space_group": "Immm", "property": "Mössbauer parameters", "of": {"nucleus": "193Ir"}, "method": {"name": "r²SCAN", "program": "dft", "known_error": "These runs use's own PAW data, which differ from the ground state's."}, "notes": ["Spin–orbit coupling is left out, which can move the gradients at and beside Ir. In our tests it moved some heavy elements' by next to nothing, and Bi's in Bi₂Se₃ by over half.", "Where the asymmetry is near 1, the signs and Vzz's axis say little."], "caution": "Some of these results are doubtful; see the notes after them.", "structure": {"cell": {"a": 4.257, "b": 6.078, "c": 12.797}, "sites": [["Mg", "2a", 0, 0, 0], ["Ir", "2d", 0.5, 0, 0.5], ["Ir", "4i", 0, 0, 0.3355], ["Ir", "4j", 0.5, 0, 0.1568], ["Zn", "4h", 0, 0.2364, 0.5], ["Zn", "8l", 0, 0.2566, 0.1732]], "relaxed_in": "r²SCAN", "starting_structure": "a calculated one from the Alexandria database"}, "values": {"sites": {"Ir1": {"isomer_shift_mm_per_s": -0.86, "quadrupole_splitting_mm_per_s": 1.6, "Vzz_1e21_V_per_m2": 10.1, "asymmetry": 0.37, "Vzz_axis": "along b"}, "Ir2": {"isomer_shift_mm_per_s": -1.29, "quadrupole_splitting_mm_per_s": -0.68, "Vzz_1e21_V_per_m2": -3.83, "asymmetry": 0.96, "Vzz_axis": "along b"}, "Ir3": {"isomer_shift_mm_per_s": -1.03, "quadrupole_splitting_mm_per_s": -0.88, "Vzz_1e21_V_per_m2": -5.46, "asymmetry": 0.49, "Vzz_axis": "along b"}}, "mean_isomer_shift_mm_per_s": -1.1}, "ground_state": {"method": "r²SCAN", "program": "dft", "energy_above_hull_meV_per_atom": 49, "magnetic_order": "none"}, "notes_on_the_results": {"notes": ["The parameters are for atoms at rest. Velocities are for the γ ray of 73 keV. The splitting has the sign of eQVzz, for the ground level's tabulated quadrupole moment Q of +751 mb (Stone, IAEA, INDC(NDS)-0833, 2021). A site's number counts its element's sites in the structure's order.", "At Ir2, a coarser mesh of k-points changes the quadrupole splitting by 0.05 mm/s.", "At Ir3, a coarser mesh of k-points changes the quadrupole splitting by 0.05 mm/s.", "By Löwdin's projections in the DFT code, Ir1's d orbitals hold 8.55 electrons, and dxy + dx²−y² − (dxz + dyz)/2 − dz² is −0.23, with z along the axis of Vzz; Ir2's d orbitals hold 8.49 electrons, and dxy + dx²−y² − (dxz + dyz)/2 − dz² is 0.00, with z along the axis of Vzz; Ir3's d orbitals hold 8.59 electrons, and dxy + dx²−y² − (dxz + dyz)/2 − dz² is +0.10, with z along the axis of Vzz. These counts move charge from anions to cations, so they compare only between sites with like neighbours, and to about 0.03 electron. A positive imbalance makes Vzz more positive, but uneven p orbitals, which aren't counted, often outweigh it.", "The isomer shift is against Ir metal, from the density at the nucleus by a straight line that is fitted to the measured shifts of 7 sites. So few sites make the known error itself unsure, and five of them are complex ions, which we calculated in salts of our own choice."]}, "run_times": {"this_property": ["r²SCAN single point with electric field gradients (12 atoms, 1,125 k-points): 50 s on 4 vCPUs (Intel Xeon).", "r²SCAN single point with electric field gradients on a coarser k-mesh as a check (12 atoms, 540 k-points): 42 s on 4 vCPUs (Intel Xeon).", "r²SCAN single point (12 atoms, 540 k-points): 60 s on 4 vCPUs (Intel Xeon).", "Together these used 10 vCPU-minutes."]}}